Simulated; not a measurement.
{"formula": "AuIn5Te8", "space_group": "C2", "property": "refractive index and optical absorption", "method": {"name": "r²SCAN+rVV10 by independent particles, moved to HSE06's gap, without excitons, local fields, phonons or spin–orbit coupling", "program": "dft", "known_error": "In our tests on 54 crystals with direct gaps over 1.2 eV, it missed the refractive index measured below the gap by 3% on average, while Abbe numbers were about a quarter too high, and absorption near the edge was often only half the measured."}, "notes": ["If p, d or f levels of Au and Te form a band edge, spin–orbit coupling mixes them, which can brighten a weak or forbidden transition, though not one that parity forbids, and can shrink the spread between polarisations.", "The remaining notes are on the crystal's structure and ground state.", "The ground state's two gaps alone don't show whether spin–orbit coupling has inverted the bands.", "Without spin–orbit coupling, a narrow gap in r²SCAN+rVV10 of a compound of Sb, Te, Hg or Tl can be too wide as well as too narrow.", "With spin–orbit coupling a gap in r²SCAN+rVV10 is usually too narrow, unless the bands are inverted, so it needn't be nearer the real one than the gap without."], "caution": "Some of these results are doubtful; see the notes after them.", "structure": {"cell": {"a": 8.832, "b": 12.441, "c": 8.834, "beta": 90.15}, "sites": [["Au", "2a", 0, 0, 0], ["In", "2a", 0, 0.485, 0], ["In", "2b", 0, 0.0086, 0.5], ["In", "2b", 0, 0.4952, 0.5], ["In", "4c", 0.2367, 0.2466, 0.2431], ["Te", "4c", 0.0194, 0.6331, 0.2474], ["Te", "4c", 0.034, 0.1334, 0.7575], ["Te", "4c", 0.2396, 0.8619, 0.0261], ["Te", "4c", 0.2453, 0.8603, 0.4751]], "relaxed_in": "r²SCAN+rVV10", "starting_structure": "a guess, made by putting other elements into another crystal's structure, and relaxing or resizing it with learned potentials"}, "values": {"refractive_index_at_long_wavelengths": 3.17, "electronic_permittivity": 10.1, "refractive_index_at_589_nm": 3.65, "refractive_index_at_589_nm_by_polarisation": {"at 31° from c": 3.48, "at 31° from a": 3.61, "along b": 3.86}, "birefringence_at_long_wavelengths": 0.08, "birefringence_at_589_nm": 0.378, "abbe_number": null, "onset_of_direct_absorption_at_1_per_μm_eV": 1.29, "onset_above_band_gap_eV": 0.58, "onset_of_direct_absorption_at_10_per_μm_eV": 1.87, "direct_absorption_at_589_nm_per_μm": 18, "efficiency_of_an_ideal_solar_cell_0.5_μm_thick_by_direct_absorption_percent": 18.1}, "ground_state": {"method": "r²SCAN+rVV10", "program": "dft", "energy_above_hull_meV_per_atom": 0, "magnetic_order": "none"}, "notes_on_the_results": {"notes": ["Every transition is moved up by 0.34 eV, which makes the least direct gap 0.71 eV, as in HSE06. That is also its band gap.", "The transition across r²SCAN+rVV10's least direct gap, at Γ, is weak: its Kane energy 2|p|²/m is 0.71 eV, as a mean over polarisations. The first transition at that point whose mean Kane energy is 1 eV or more lies 0.58 eV higher.", "Direct absorption that is under 1 per μm, but can still matter in a thick piece, begins at the least direct gap of 0.71 eV.", "Some polarisation reaches 1 per μm at 0.79 eV, and at 1.43 eV all of them do, a spread of 0.64 eV. The first polarisation lies at 29° from a and the last along b, 90° apart.", "Up to 8 eV, the mean ε₂, smoothed by 0.1 eV, has a peak of 12 at 4.2 eV.", "Light of 589 nm lies above the direct gap, so the index there is the real part of a complex one, which we haven't tested and which can change fast with the wavelength. The mean index doesn't rise from 656 nm to 486, where it is 3.84 and 3.54, so it has no Abbe number.", "Sunlight (AM1.5G) offers 60.1 mA/cm² above the band gap of 0.71 eV, of which a film 500 nm thick on a mirror, with no reflection at its front, absorbs 46.1. With only the radiative loss of a perfect absorber with that gap, a film's efficiency would be 18.1%.", "Spin–orbit coupling, which is left out, narrows the least direct gap by 0.17 eV, and may move the onsets by as much.", "The onsets share the error of HSE06's gap. In our tests on 27 semiconductors to which it gave under 1 eV, HSE06 missed the measured gap by 0.2 eV on average."]}, "run_times": {"this_property": ["HSE06 single point with band energies (14 atoms, 45 k-points, bands at 4 k-points): 47 s on 32 vCPUs (AMD EPYC).", "r²SCAN+rVV10 single point with independent-particle optics (14 atoms, 64 k-points, 189 bands, k·p interpolation between the k-points): 42 s on 16 vCPUs (AMD EPYC).", "r²SCAN+rVV10 single point with independent-particle optics (14 atoms, 64 k-points, 1 k-point for the optics, 20 empty bands): 30 s on 16 vCPUs (AMD EPYC).", "Together these used 44 vCPU-minutes."]}}